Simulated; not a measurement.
{"formula": "Hf4C2AsTe", "space_group": "P-6m2", "property": "plasma frequency and Fermi velocity", "method": {"name": "r²SCAN", "program": "The DFT code and BoltzTraP2 26.3.1", "known_error": "In our tests on 28 metals, its plasma frequencies missed the measured ones by 13% in the median and were mostly too high, most of all in the magnets Fe and FeSn, at 1.7 and 2.6 times the measured."}, "notes": ["BoltzTraP2 interpolated the bands from 160 irreducible k-points. The sums over the Fermi surface are at 300 K, without spin–orbit coupling. The plasma frequency is Drude's, unscreened. All electrons are taken to have one mean free path λ, which isn't calculated. Correlations that make electrons heavier are left out."], "values": {"plasma_frequency_eV": 3.63, "rms_fermi_velocity_1e5_m_per_s": 5.28, "resistivity_times_mean_free_path_1e-16_ohm_m2": 20.9, "lowest_plasma_frequency_eV": 2.07, "highest_plasma_frequency_eV": 4.2, "resistivity_times_mean_free_path_along_best_axis_1e-16_ohm_m2": 16.2, "resistivity_times_mean_free_path_along_worst_axis_1e-16_ohm_m2": 49.8}, "structure": {"cell": {"a": 3.475, "c": 12.736}, "sites": [["Hf", "2g", 0, 0, 0.3325], ["Hf", "2h", "1/3", "2/3", 0.1445], ["C", "2i", "2/3", "1/3", 0.2402], ["As", "1a", 0, 0, 0], ["Te", "1d", "1/3", "2/3", 0.5]], "relaxed_in": "r²SCAN", "starting_structure": "a calculated one from the Open Quantum Materials Database"}, "ground_state": {"method": "r²SCAN", "program": "dft", "energy_above_hull_meV_per_atom": 48, "magnetic_order": "none"}, "notes_on_the_results": {"notes": ["The plasma frequency is 4.20 eV in the ab plane and 2.07 along c, with a root mean square of 3.63. On their own k-mesh, these sums have 0.30 states per eV and atom at the Fermi level.", "The resistivity times λ is 16.2 × 10⁻¹⁶ Ω m² in the ab plane and 49.8 along c, with a harmonic mean of 20.9."]}, "run_times": {"this_property": ["r²SCAN single point with band energies, 2 runs (8 atoms, 363 k-points): 19 s (bands at 63 k-points) and 33 s (bands at 160 k-points) on 4 vCPUs (AMD EPYC).", "r²SCAN single point with band energies (8 atoms, 363 k-points, bands at 320 k-points): 20 s on 16 vCPUs (AMD EPYC).", "BoltzTraP2, band interpolation and Boltzmann transport, 2 runs (8 atoms, 7 bands): 8 s (63 irreducible k-points) and 8 s (160 irreducible k-points) on 4 vCPUs (AMD EPYC).", "Together these used 9.9 vCPU-minutes."]}}